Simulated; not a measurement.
{"formula": "Ca4Rh7Sn6", "space_group": "Im-3m", "property": "relaxed structure and formation energy", "method": {"name": "r²SCAN", "program": "dft", "known_error": "On alloys and other crystals with few anions or none in our tests, it missed measured formation enthalpies by 0.05 eV per atom and volumes by 1.5% on average. Its competing phases and elements may have used any of our builds. Put on one zero, their energies agreed within 0.13 meV per atom in nine of ten, but about one magnetic run in fifty ended in another state."}, "notes": ["A learned potential took the relaxation's first steps, and DFT finished it. No distortion of lower symmetry was looked for, except any that an order of spins or orbitals brings, so the crystal may be unstable against one.", "The values with spin–orbit coupling rest on a further run, with no atom moved. All the others leave it out.", "The hull is built from a list of measured and predicted phases of these elements, in the same method. Most of those were relaxed by a learned potential and then loosely by DFT, which in a few left the potential's cell as it was.", "In our tests the cohesive energies of 22 transition metals missed by 0.4 eV per atom on average, and a compound carries its elements' errors in proportion.", "The states at the Fermi level are averaged over about 0.1 eV.", "A label such as Rh1 counts that element's sites, in the structure's order.", "The formation energy is relative to fcc Ca, fcc Rh and grey Sn.", "Our list of phases has no other structure of this formula, so none was compared.", "r²SCAN puts grey tin, the reference for Sn, about 0.1 eV per atom too far below white tin, the metal (against the real difference in Mehl et al., arXiv:2010.07168). So a metal's formation energy can be about 0.1 eV too high for each Sn atom, as our fit to measured intermetallics also finds, with a wide scatter. That changes its energy above the hull only where elemental Sn is a competing phase."], "structure": {"cell": {"a": 8.76}, "sites": [["Ca", "8c", 0.25, 0.25, 0.25], ["Rh", "2a", 0, 0, 0], ["Rh", "12d", 0.25, 0, 0.5], ["Sn", "12e", 0.3197, 0, 0]], "relaxed_in": "r²SCAN", "before_relaxation": {"source": "a guess, made by putting other elements into another crystal's structure, and relaxing or resizing it with learned potentials", "space_group": "Im-3m", "cell": {"a": 8.761}, "sites": [["Ca", "8c", 0.25, 0.25, 0.25], ["Rh", "2a", 0, 0, 0], ["Rh", "12d", 0.25, 0, 0.5], ["Sn", "12e", 0.3178, 0, 0]]}}, "values": {"formation_energy_eV_per_atom": -0.672, "energy_above_hull_meV_per_atom": 0, "cohesive_energy_eV_per_atom": 4.55, "band_gap_eV": 0.0, "states_at_fermi_level_per_eV_per_atom": 0.34, "unenhanced_sommerfeld_coefficient_mJ_per_K2_per_mol_of_atoms": 0.81, "density_g_per_cm3": 7.87, "volume_Å3_per_atom": 19.77, "magnetic_order": "none", "formation_energy_with_spin_orbit_eV_per_atom": -0.67, "band_gap_with_spin_orbit_eV": 0.0, "states_at_fermi_level_with_spin_orbit_per_eV_per_atom": 0.35, "dimensions_of_bonding": 3, "is_polar": false, "nearest_neighbours_Å": {"Rh–Sn": 2.7, "Ca–Rh": 3.1}, "neighbours": {"Ca": "6 Rh at 3.10 Å and 6 Sn at 3.16 Å [distorted cuboctahedron]", "Rh1": "6 Sn at 2.80 Å [octahedron]", "Rh2": "4 Sn at 2.70 Å, 4 Ca at 3.10 Å and 4 Rh at 3.10 Å", "Sn": "5 Rh (4 at 2.70 and 1 at 2.80 Å), 4 Ca at 3.16 Å and 1 Sn at 3.16 Å"}, "lowest_mixture_of_other_formulas": [{"formula": "Ca2Rh4Sn3", "space_group": "Cmce", "share_of_atoms": 0.529, "formation_energy_eV_per_atom": -0.651, "structure_is_from": "OQMD"}, {"formula": "CaRh2Sn2", "space_group": "P4/nmm", "share_of_atoms": 0.294, "formation_energy_eV_per_atom": -0.658, "structure_is_from": "Alexandria"}, {"formula": "CaRhSn", "space_group": "Pnma", "share_of_atoms": 0.176, "formation_energy_eV_per_atom": -0.751, "structure_is_from": "OQMD"}], "energy_above_that_mixture_meV_per_atom": -1}, "notes_on_the_results": {"notes": ["The relaxed crystal is itself among the listed phases, one built by analogy with a form of Ca₄Rh₇Sb₆.", "No lower state came from starting with parallel spins."]}, "run_times": {"relaxation_and_ground_state": ["The learned potential PET-MAD, first guess at the structure, which DFT may not use (17 atoms): 15 s on 4 vCPUs (AMD EPYC).", "r²SCAN single point, 5 runs (17 atoms): from 10 s (5×5×5 k-mesh, light settings) to 19 s (5×5×5 k-mesh, spin-polarised, light settings) on 4 vCPUs (AMD EPYC), summing to 80 s.", "r²SCAN relaxation (17 atoms, 5×5×5 k-mesh, 5 steps): 9 s on 16 vCPUs (AMD EPYC).", "r²SCAN single point with band energies (17 atoms, 6×6×6 k-mesh, bands at 47 k-points): 12 s on 16 vCPUs (AMD EPYC).", "r²SCAN single point with density of states (17 atoms, 4×4×4 k-mesh, 8×8×8 k-mesh for the density of states): 23 s on 4 vCPUs (AMD EPYC).", "r²SCAN+SOC single point with density of states (17 atoms, 4×4×4 k-mesh, 8×8×8 k-mesh for the density of states): 33 s on 16 vCPUs (AMD EPYC).", "Together these used 22 vCPU-minutes."]}}